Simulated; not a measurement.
{"series": "Permittivity and gap: perovskite ATiO₃ with 1 In for Ti and 1 Nb for Ti in 8 formula units, in the lowest arrangement found, stress-free", "what_changes": "A", "about": "These values are gathered from the members' own records, and the series may have further members that aren't given here. A pair of members is compared in the methods that have both. The methods disagree on it if two put it in opposite orders, each by more than any stated margin, and it's otherwise too close to tell if one is within that margin. Signs are counted likewise. A percentage is null where the mean size is within the margin. Agreement between methods doesn't show that they're right.", "quantities": [{"quantity": "1000 over the mean static permittivity", "methods_and_checks": [{"for": ["Ba"], "about": "DFT in VASP at 0 K, in small ordered cells, from structures that the learned potential PET-MAD proposed. Each functional has its own relaxations. A ferroelectric cell's permittivity is that of one frozen domain. So a dopant or strain that makes it more polar can lower it here, and yet raise it at room temperature, by bringing the Curie point nearer. No such permittivity has a check against measurements. Of the checks against measurements that bear on such cells, r²SCAN+rVV10 passed 2 and missed 3, as the members' records say. It missed the check of changes with doping and alloying. A doped cell is one arrangement in one shape of cell, either of which can decide the sign of a change."}, {"for": ["Ca"], "about": "DFT in VASP at 0 K, in small ordered cells, from structures that the learned potential PET-MAD proposed. Each functional has its own relaxations. A ferroelectric cell's permittivity is that of one frozen domain. So a dopant or strain that makes it more polar can lower it here, and yet raise it at room temperature, by bringing the Curie point nearer. No such permittivity has a check against measurements. Of the checks against measurements that bear on such cells, r²SCAN+rVV10 passed 2 and missed 3, as the members' records say. It missed the check of changes with doping and alloying. A doped cell is one arrangement in one shape of cell, either of which can decide the sign of a change. Undoped CaTiO₃'s permittivity in r²SCAN+rVV10 is about 290 to 590 along its axes, against a measured 170 at room temperature (quoted by Železný and others)."}, {"for": ["Sr"], "about": "DFT in VASP at 0 K, in small ordered cells, from structures that the learned potential PET-MAD proposed. Each functional has its own relaxations. A ferroelectric cell's permittivity is that of one frozen domain. So a dopant or strain that makes it more polar can lower it here, and yet raise it at room temperature, by bringing the Curie point nearer. No such permittivity has a check against measurements. Of the checks against measurements that bear on such cells, r²SCAN+rVV10 passed 2 and missed 3, as the members' records say. It missed the check of changes with doping and alloying. A doped cell is one arrangement in one shape of cell, either of which can decide the sign of a change. Undoped SrTiO₃ is slightly ferroelectric here in r²SCAN+rVV10 and PBEsol, but not in the LDA, so a change that undoes this can raise its permittivity. The real crystal isn't polar even when cold, because of its ions' quantum motion, which is left out here."}], "members": [{"member": "Ba", "note": "As the cell repeats, its added Nb and In atoms form endless rows of sites under 4 Å apart. By formal charges, its ions' shifts give a polarisation in µC/cm² of 20.4 in r²SCAN+rVV10, 20.6 in PBEsol and 17 in the LDA. Its own record lists a doubt.", "r²SCAN+rVV10": 19.5, "PBEsol": 17.4, "LDA": 14.0}, {"member": "Ca", "note": "As the cell repeats, its added Nb and In atoms form endless rows of sites under 4 Å apart. By formal charges, its ions' shifts give a polarisation in µC/cm² of 9.3 in r²SCAN+rVV10, 10.7 in PBEsol and 5.9 in the LDA. Its own record lists a doubt.", "r²SCAN+rVV10": 6.6, "PBEsol": 7.1, "LDA": 6.2}, {"member": "Sr", "note": "As the cell repeats, its added Nb and In atoms form endless rows of sites under 4 Å apart. By formal charges, its ions' shifts give a polarisation in µC/cm² of 13.4 in r²SCAN+rVV10, 15.9 in PBEsol and 9.2 in the LDA. Its own record lists a doubt.", "r²SCAN+rVV10": 6.6, "PBEsol": 8.5}]}, {"quantity": "the permittivity between fields of ±1 MV/cm along the most polarisable axis", "methods_and_checks": ["DFT in VASP at 0 K, in small ordered cells, from structures that the learned potential PET-MAD proposed. Each functional has its own relaxations. Of the checks against measurements that bear on such cells, r²SCAN+rVV10 passed none and missed 1, as the members' records say. A doped cell is one arrangement in one shape of cell, either of which can decide the sign of a change."], "members": [{"member": "Ba", "note": "As the cell repeats, its added Nb and In atoms form endless rows of sites under 4 Å apart. The field switches it in PBEsol and the LDA. Its own record lists a doubt.", "r²SCAN+rVV10": 86.5, "PBEsol": 147.0, "LDA": 192.0}, {"member": "Ca", "note": "As the cell repeats, its added Nb and In atoms form endless rows of sites under 4 Å apart. The field switches it in r²SCAN+rVV10. Its own record lists a doubt.", "r²SCAN+rVV10": 156.0, "PBEsol": 163.0, "LDA": 128.0}, {"member": "Sr", "note": "As the cell repeats, its added Nb and In atoms form endless rows of sites under 4 Å apart. The field switches it in every functional. Its own record lists a doubt.", "r²SCAN+rVV10": 192.0, "PBEsol": 208.0, "LDA": 173.0}], "agreement": {"margin": 5.2, "all methods": {"on_each_member's_sign": {"agree": 3, "disagree": 0}, "on_each_pair's_order": {"agree": 1, "disagree": 2}}, "PBEsol against r²SCAN+rVV10": {"on_each_member's_sign": {"agree": 3, "disagree": 0}, "on_each_pair's_order": {"agree": 3, "disagree": 0}, "mean_difference": 27.8, "mean_absolute_difference_as_percent_of_the_mean_size": 19.2, "mean_absolute_difference_in_changes_between_members_as_percent_of_their_mean_size": 50.7}, "LDA against r²SCAN+rVV10": {"on_each_member's_sign": {"agree": 3, "disagree": 0}, "on_each_pair's_order": {"agree": 1, "disagree": 2}, "mean_difference": 19.5, "mean_absolute_difference_as_percent_of_the_mean_size": 35.1, "mean_absolute_difference_in_changes_between_members_as_percent_of_their_mean_size": 126.5}}}, {"quantity": "the gap, in eV", "methods_and_checks": ["DFT in VASP at 0 K, in small ordered cells, from structures that the learned potential PET-MAD proposed. Each functional has its own relaxations, but for the hybrids and any G₀W₀, which are on the r²SCAN+rVV10 structures. Of the checks against measurements that bear on such cells, HSE06 passed 1 and missed none, as the members' records say. A doped cell is one arrangement in one shape of cell, either of which can decide the sign of a change."], "members": [{"member": "Ba", "note": "As the cell repeats, its added Nb and In atoms form endless rows of sites under 4 Å apart. Its own record lists a doubt.", "r²SCAN+rVV10": 2.46, "PBEsol": 2.07, "LDA": 1.92, "HSE06": 3.56, "dielectric-dependent hybrid": 3.69}, {"member": "Ca", "note": "As the cell repeats, its added Nb and In atoms form endless rows of sites under 4 Å apart. Its own record lists a doubt.", "r²SCAN+rVV10": 2.55, "PBEsol": 2.21, "LDA": 2.06, "HSE06": 3.65, "dielectric-dependent hybrid": 3.73}, {"member": "Sr", "note": "As the cell repeats, its added Nb and In atoms form endless rows of sites under 4 Å apart. Its own record lists a doubt.", "r²SCAN+rVV10": 2.33, "PBEsol": 2.01, "LDA": 1.84, "HSE06": 3.43, "dielectric-dependent hybrid": 3.52}], "agreement": {"margin": 0.02, "all methods": {"on_each_member's_sign": {"agree": 3, "disagree": 0}, "on_each_pair's_order": {"agree": 3, "disagree": 0}}, "PBEsol against r²SCAN+rVV10": {"on_each_member's_sign": {"agree": 3, "disagree": 0}, "on_each_pair's_order": {"agree": 3, "disagree": 0}, "mean_difference": -0.35, "mean_absolute_difference_as_percent_of_the_mean_size": 14.3, "mean_absolute_difference_in_changes_between_members_as_percent_of_their_mean_size": 31.8}, "LDA against r²SCAN+rVV10": {"on_each_member's_sign": {"agree": 3, "disagree": 0}, "on_each_pair's_order": {"agree": 3, "disagree": 0}, "mean_difference": -0.507, "mean_absolute_difference_as_percent_of_the_mean_size": 20.7, "mean_absolute_difference_in_changes_between_members_as_percent_of_their_mean_size": 22.7}, "HSE06 against r²SCAN+rVV10": {"on_each_member's_sign": {"agree": 3, "disagree": 0}, "on_each_pair's_order": {"agree": 3, "disagree": 0}, "mean_difference": 1.1, "mean_absolute_difference_as_percent_of_the_mean_size": 45.0, "mean_absolute_difference_in_changes_between_members_as_percent_of_their_mean_size": 0.0}, "dielectric-dependent hybrid against r²SCAN+rVV10": {"on_each_member's_sign": {"agree": 3, "disagree": 0}, "on_each_pair's_order": {"agree": 3, "disagree": 0}, "mean_difference": 1.2, "mean_absolute_difference_as_percent_of_the_mean_size": 49.0, "mean_absolute_difference_in_changes_between_members_as_percent_of_their_mean_size": 22.7}}}]}